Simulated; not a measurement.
{"formula": "CePO4", "space_group": "P2_1/c", "property": "dielectric response", "method": {"name": "r²SCAN+U (U = 1 eV on Ce) finite displacements for the vibrations and the Born charges, by forces and Berry phases, and HSE06 perturbation theory for the electronic permittivity, at 0 K, in its magnetic order", "program": "dft", "known_error": "In our tests of this method on magnetic insulators in which HSE06 gave a value, most of them with a U, the electronic permittivity was typically 5% from the measured one (12 crystals, whose mean errors reached 10%), and the static one typically 7% (15, many measured at room temperature, whose mean errors reached 21%)."}, "notes": ["Perturbation theory here doesn't take r²SCAN with spin, so the electronic permittivity is HSE06's, on the same structure.", "The indices and the reflectance, at normal incidence, hold well below the gap and above the vibrations, and the polarisability is by Clausius and Mossotti's relation. A single permittivity is a mean over directions, and the single index and the reflectance follow from the mean electronic permittivity. The principal indices are listed lowest first, and the birefringence is their spread.", "Tensors have x along a and y in the plane of a and b, and a Born tensor is that of the atom at its site's listed position, with a row for each direction of the field. An element's sites are numbered in the structure's order.", "The listed frequencies are harmonic, at Γ and transverse, with each degenerate set given once. Stability away from Γ wasn't calculated.", "The remaining notes are on the crystal's structure and ground state.", "In our tests on UO₂, CeO₂ and CeF₃, the gap in r²SCAN+U was about 1 to 3 eV too narrow (against the measured gaps in Chen and Kaltsoyannis, J. Phys. Chem. C 126, 11426, 2022; Lukens et al., Chemical Science, 2023; and Itoh et al., Journal of Luminescence, 2009).", "r²SCAN+U can choose the wrong magnetic order, or give one to a crystal that really has none."], "caution": "The crystal's structure or ground state is in some doubt; see the notes after the results.", "values": {"static_permittivity": 12.2, "electronic_permittivity": 3.27, "ionic_permittivity": 8.94, "refractive_index": 1.81, "principal_refractive_indices": [1.788, 1.795, 1.838], "birefringence": 0.05, "reflectance_below_the_gap": 0.083, "electronic_polarisability_Å3_per_formula_unit": 7.78, "static_permittivity_tensor": [[12.4, 0, -0.1], [0, 12.4, 0], [-0.1, 0, 11.9]], "electronic_permittivity_tensor": [[3.38, 0, -0.02], [0, 3.22, 0], [-0.02, 0, 3.2]], "born_charges_e": [{"site": "Ce", "mean": 4.26, "tensor": [[4.2, 0.19, -0.09], [0.12, 4.36, -0.14], [-0.11, -0.23, 4.24]]}, {"site": "P", "mean": 3.65, "tensor": [[4.2, 0.08, 0.02], [0.01, 3.41, 0.09], [0.08, 0.01, 3.35]]}, {"site": "O1", "mean": -1.99, "tensor": [[-1.82, -0.43, -0.11], [-0.45, -2.33, -0.19], [-0.11, -0.09, -1.83]]}, {"site": "O2", "mean": -1.99, "tensor": [[-2.27, -0.44, 0.15], [-0.42, -2.59, 0.27], [0.1, 0.34, -1.11]]}, {"site": "O3", "mean": -1.98, "tensor": [[-2.18, 0.25, 0.33], [0.24, -1.59, -0.63], [0.34, -0.5, -2.18]]}, {"site": "O4", "mean": -1.95, "tensor": [[-2.13, 0.08, -0.3], [0.11, -1.25, 0.59], [-0.3, 0.52, -2.48]]}], "infrared_active_frequencies_cm-1": [92, 119, 125, 152, 159, 175, 176, 195, 201, 206, 225, 236, 244, 273, 282, 384, 395, 481, 488, 522, 546, 555, 562, 603, 621, 950, 952, 983, 990, 1016, 1025, 1071, 1087], "permittivity_that_each_adds": [0.12, 0.39, 0.2, 1.31, 0.46, 1.34, 1.0, 1.18, 0.44, 0.75, 0.02, 0.4, 0.1, 0.01, 0.14, 0.0, 0.0, 0.0, 0.0, 0.11, 0.13, 0.0, 0.01, 0.17, 0.0, 0.05, 0.01, 0.19, 0.03, 0.2, 0.0, 0.17, 0.01], "other_optical_frequencies_cm-1": [89, 89, 100, 117, 128, 138, 148, 154, 168, 176, 184, 212, 215, 222, 246, 248, 270, 272, 387, 405, 457, 504, 527, 550, 560, 579, 612, 613, 959, 966, 989, 1012, 1020, 1052, 1060, 1070], "highest_polar_longitudinal_frequency_cm-1": 1169}, "measured": ["Measured: highest zone-centre phonon 1091 cm⁻¹ (monoclinic (monazite type), powder, infrared spectroscopy).", "Measured: refractive index 1.795 (monazite, at 589 nm).", "Measured: refractive index 1.8 (monazite, at 589 nm, single rounded value).", "Measured: static permittivity 11.6 (ceramic, at microwave frequency).", "Measured: static permittivity 11.6 (ceramic, microwave frequency)."], "structure": {"cell": {"a": 6.478, "b": 7.049, "c": 8.223, "beta": 126.26}, "sites": [["Ce", "4e", 0.1841, 0.1594, 0.2846], ["P", "4e", 0.3069, 0.6632, 0.1946], ["O", "4e", 0.1158, 0.6691, 0.6174], ["O", "4e", 0.1926, 0.5065, 0.2495], ["O", "4e", 0.3318, 0.6058, 0.0261], ["O", "4e", 0.4186, 0.2141, 0.1284]], "relaxed_in": "r²SCAN+U (U = 1 eV on Ce)", "starting_structure": "a measured one from the Crystallography Open Database"}, "ground_state": {"method": "r²SCAN+U", "program": "dft", "energy_above_hull_meV_per_atom": 0, "magnetic_order": "ferromagnetic", "kind_of_order_is_decided_in_this_method": false}, "notes_on_the_results": {"notes": ["Of the 8.94 that the ions add to the mean permittivity, 1.34 comes from the vibration at 175 cm⁻¹ (kinetic energy 63% O, 24% Ce and 13% P), 1.31 from that at 152 cm⁻¹ (69% O, 21% Ce and 10% P) and 1.18 from that at 195 cm⁻¹ (55% O and 38% Ce). The lowest vibration that adds 0.1 or more is at 92 cm⁻¹ (81% Ce and 15% O), and adds 0.12. The polar vibrations' mean frequency, weighted by what each adds and taken over inverse squares, is 179 cm⁻¹.", "The lowest optical vibration's kinetic energy is 70% Ce and 25% O, and the highest one's 58% O and 42% P.", "The structure's symmetry forbids piezoelectricity.", "For comparison, the crystal was relaxed again and calculated wholly in PBEsol, with a U of 4 eV on Ce. Its volume there is 0.9% smaller. Its gap on the k-mesh is then 3.92 eV. That gives a mean electronic permittivity of 3.64 and a static one of 12.5, with the lowest vibration at 87 cm⁻¹. That relaxation, and any run in PBEsol with phonons or Berry phases, count in this record's times, but not in its values.", "The remaining notes are on the crystal's structure and ground state.", "One compound that might be among its lowest competing phases, Ce₁₆O₂₇ (from the Materials Project, space group P1, with 86 atoms in its primitive cell), went uncalculated, so the energy above the hull may be too low.", "The magnetic order is undecided, since the lowest states are too close to rank with confidence.", "The gap depends on the order: in r²SCAN+U and on the same k-points, another state, with opposed spins and no net moment, has a gap that is 0.07 eV wider."]}, "run_times": {"this_property": ["r²SCAN+U finite-difference Γ-point phonons with their ground state (24 atoms, 48 k-points, spin-polarised): 40 min on 16 vCPUs (AMD EPYC).", "r²SCAN+U single point with Berry-phase polarisation, 37 runs (24 atoms, 100 k-points, spin-polarised): 3.0 to 4.8 min each on 16 vCPUs (AMD EPYC), summing to 2.3 h.", "HSE06 single point (24 atoms, 16 k-points, spin-polarised): 9.8 min on 16 vCPUs (AMD EPYC).", "HSE06 DFPT permittivity and Born charges with their ground state (24 atoms, 16 k-points, spin-polarised): 36 min on 32 vCPUs (AMD EPYC).", "PBEsol+U single point, 4 runs (24 atoms, spin-polarised): from 28 s (3×3×3 k-mesh, light settings) to 3.9 min (36 k-points) on 4 vCPUs (AMD EPYC), summing to 5.6 min.", "PBEsol+U single point (24 atoms, 126 k-points, spin-polarised): 39 s on 16 vCPUs (AMD EPYC).", "PBEsol+U search for the lowest filling of the orbitals, 2 runs (24 atoms, 8 k-points, spin-polarised, light settings): 16 s to 2.4 min each on 4 vCPUs (AMD EPYC).", "PBEsol+U relaxation (24 atoms, 36 k-points, spin-polarised, 8 steps): 1.8 min on 16 vCPUs (AMD EPYC).", "PBEsol+U single point with band energies, 2 runs (24 atoms, 126 k-points, spin-polarised): 49 s (bands at 53 k-points) and 55 s (bands at 101 k-points) on 16 vCPUs (AMD EPYC).", "PBEsol+U DFPT Γ-point phonons, permittivity and Born charges with their ground state (24 atoms, 36 k-points, spin-polarised): 48 min on 16 vCPUs (AMD EPYC).", "Together these used 84 vCPU-hours."]}}